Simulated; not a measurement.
{"property": "core-level binding energies and their shifts (XPS)", "surface": "Ru(0001), with a quarter layer of O in hcp hollows (2×2)", "species": "CoCp(CO)2 (dicarbonyl(cyclopentadienyl)cobalt), adsorbed whole. Its Co is bonded to 2 Ru of the surface; 2 of its C are each bonded to 3 Ru of the surface; 2 of its O are each bonded to 1 Ru of the surface.", "structure_from": "r²SCAN+rVV10 in our DFT code relaxed it, after a search with a learned potential. It's the lowest structure found in which the adsorbate stays whole, and its reactions, which may lead lower, weren't searched for. In that functional it lies at -3.42 eV from the clean slab and the free adsorbate.", "series": ["Core levels after adsorption of compounds of Co on Ru(0001), with a quarter layer of O in hcp hollows (2×2), changing the ligands", "Core levels after adsorption of CoCp(CO)2 on metals with adsorbed O, changing the metal, with its usual cover of O", "Core levels after adsorption of CoCp(CO)2 on the metals, nitrides and oxides that meet in selective deposition, changing the surface", "Core levels after adsorption of CoCp(CO)2 on Ru(0001), changing how the surface is ended"], "slab": "The slab was cut from the bulk crystal, with 4 atomic layers. The lowest 2 are held at the bulk's places. Here its cell has 64 Ru, 6 O, Co, 7 C and 5 H in all, on 1.01 nm², which makes 0.99 of the added species per nm².", "definition": "A binding energy is the energy that takes one electron out of that atom's core shell, with the other electrons relaxed and the nuclei held, as in the main line of an X-ray photoelectron spectrum (XPS). It counts from the Fermi level. For a shift from a gas, the clean face's work function is added. A shift is this line less the other, so that a positive one is a higher binding energy. Its initial-state part is the change in the depth of the shell's Kohn–Sham level without a hole, and its final-state part is the rest, which is negative where the hole is better screened. Satellites, multiplets and vibrations are left out.", "method": "Plane-wave PAW DFT in VASP 6.6.1, in r²SCAN, RPBE and PBEsol, all on that one structure, with a cutoff of 450 eV, real-space projectors, Gaussian smearing of 0.15 eV, a shifted 3×3 mesh, and the Coulomb kernel cut off across the vacuum. The PAW files are Ru, O, Co, C and H. Each energy is the difference of two self-consistent total energies, with and without the hole (ΔSCF). The hole is spherical and has no spin, and the rest of the core is frozen. The runs have no spin. The electron goes to the Fermi level. Our own classical correction, for a charge and its mirror image with the calculated dipole, takes out the repulsion of the hole's periodic images. Charges are Bader's, from critic2, and count the hole's own. They're only a rough guide to a shift, since a hole makes its atom's basin swell, and the border between two atoms of one element moves easily. So a species' gain of Bader electrons overstates what the hole draws from the slab, most of all where its atom is bonded to the surface. A bond here is a distance within about 0.4 Å of the sum of two covalent radii.", "scale": "The calculation gives only differences, so each functional is made to match one measured line of each element, which no shift depends on: Co 2p3/2 at 778.06 eV from the Fermi level in CoTe₂ (as given by Shelke et al., 2025); O 1s at 539.9 eV in H2O gas (as given by Ozaki et al., 2016); C 1s at 290.84 eV in CH4 gas (as given by Wang and Chong, 2025); Ru 3d5/2 at 280 eV from the Fermi level in ruthenium (as given by the X-Ray Data Booklet).", "known_errors": "Our lab check was on faces of metals, clean and with atoms or small molecules. r²SCAN missed 19 measured shifts of the substrate's own top atoms by 0.07 eV on average, or 20% of their mean size (RPBE by 0.06 eV and PBEsol by 0.06 eV), and by 0.1 at most, and had the right sign in 15 of the 15 of 0.2 eV or more. It missed 34 binding energies by 0.20 eV on average, or 0.05% (RPBE by 0.26 eV and PBEsol by 0.27 eV), and by 0.7 at most. In a change of those from one species or surface to another it missed by 0.29 eV, or 23% of the changes' mean size. That met our own marks. It had no case like this one, with such a species on this sort of substrate, so these values' errors may be larger. A transition metal's own line in a compound is less sure: r²SCAN missed 6 measured shifts of Ti, Cr, Fe and Co between gases by 0.45 eV on average, or 18% (HSE06 by 0.30 eV). The scale of Co is set in a metallic crystal, and carries over to other materials less well. On such scales r²SCAN's binding energies of gases were off from measurements by -0.1 to +0.1 eV for Sn, -1.2 to -0.3 eV for Ti, -1.1 to -0.3 eV for Cr, +0.3 to +0.4 eV for Fe and +0.2 to +0.9 eV for Co (at most 0.3%), and no other element was tested. A distance between such a line and another element's has that error too, and shifts between like compounds should be surer. On the molecules by which we chose the PAW files, r²SCAN's shifts differed on average from those of all-electron PySCF, whose whole core relaxes, by 0.04 eV for Co (5%; 2 molecules; 0.17 eV in the final-state part alone), 0.03 eV for O (2%; 8 molecules; 0.05 eV in the final-state part alone), 0.05 eV for C (1%; 10 molecules; 0.03 eV in the final-state part alone) and 0.34 eV for Ru (5%; 3 molecules; 0.07 eV in the final-state part alone). In tests on Al, Cu or Ru, a line moved by 0.02 eV on average and 0.07 at most with the holes twice as far apart, at the same coverage (6 holes, in PBEsol); by 0.01 eV on average and 0.02 at most with a finer k-mesh (6 holes, in PBEsol); by 0.04 eV on average and 0.14 at most with a cutoff of 600 eV and exact projectors (6 holes, in r²SCAN). At the top of a tall species the holes' distance moved one by 0.11 eV. No thicker slab of a metal was tested. No shift of a surface species from a free molecule was checked against measurements, and such a one also has the error of the face's vacuum level. The lines are for this coverage, and include the field of the species in the other cells. In three PBEsol tests outside metals, a quarter of the coverage moved a line by 0.14 to 0.37 eV, or 14 to 27% of the species' change to the vacuum level. A line also depends on its structure: bonds 0.02 Å shorter moved one molecule's Hf 4f by 0.22 eV.", "substrate": {"about": "Its own lines are of a hole in a supercell of 96 atoms of the bulk crystal, at the slab's calculated lattice. The scales' crystals have lattices of their own, so even a pure metal's line can differ a little from the one that sets its scale.", "binding_energy_eV": {"Ru 3d5/2": {"r²SCAN": 279.99, "RPBE": 280.0, "PBEsol": 279.99}}, "clean_face's_work_function_eV": {"r²SCAN": 5.21, "RPBE": 5.02, "PBEsol": 5.3}, "work_function_with_the_species_in_r²SCAN_eV": 4.35}, "lines": [{"line": "Co 2p3/2", "atom": "Co1", "which_is": "Co in CoCp(CO)2, bonded to 7 C, and to 2 Ru of the surface", "atoms_like_it_with_itself": 1, "bond_lengths_ang": {"C": "1.88 to 2.09", "surface Ru": [2.6, 2.61]}, "height_over_the_clean_face's_outermost_heavy_atom_ang": 1.1, "binding_energy_eV": {"r²SCAN": 779.18, "RPBE": 779.18, "PBEsol": 779.21}, "shifts": [{"from": "free CoCp(CO)2's Co bonded to 7 C", "eV": {"r²SCAN": -2.09, "RPBE": -2.13, "PBEsol": -1.92}, "initial-state_part_in_r²SCAN_eV": 1.22, "final-state_part_in_r²SCAN_eV": -3.31}], "in_r²SCAN": {"bader_charge_without_and_with_the_hole_e": [0.59, 0.44], "species'_gain_of_bader_electrons_with_the_hole": 1.03, "correction_for_the_hole's_images_already_included_eV": 0.0}}, {"line": "O 1s", "atom": "O2", "which_is": "O in CoCp(CO)2, bonded to C, and to Ru of the surface", "atoms_like_it_with_itself": 2, "bond_lengths_ang": {"C": [1.24], "surface Ru": [2.17]}, "height_over_the_clean_face's_outermost_heavy_atom_ang": 0.9, "binding_energy_eV": {"r²SCAN": 530.98, "RPBE": 530.99, "PBEsol": 531.13}, "shifts": [{"from": "free CoCp(CO)2's O bonded to C", "eV": {"r²SCAN": -2.83, "RPBE": -2.86, "PBEsol": -2.65}, "initial-state_part_in_r²SCAN_eV": 0.3, "final-state_part_in_r²SCAN_eV": -3.13}], "in_r²SCAN": {"bader_charge_without_and_with_the_hole_e": [-1.11, -0.74], "species'_gain_of_bader_electrons_with_the_hole": 0.85, "correction_for_the_hole's_images_already_included_eV": 0.0}}, {"line": "C 1s", "atom": "C3", "which_is": "C in CoCp(CO)2, bonded to O and Co, and to 3 Ru of the surface", "atoms_like_it_with_itself": 2, "bond_lengths_ang": {"O": [1.24], "Co": [1.88], "surface Ru": [2.12, 2.13, 2.2]}, "height_over_the_clean_face's_outermost_heavy_atom_ang": 0.4, "binding_energy_eV": {"r²SCAN": 285.4, "RPBE": 285.4, "PBEsol": 285.6}, "shifts": [{"from": "free CoCp(CO)2's C bonded to O and Co", "eV": {"r²SCAN": -2.22, "RPBE": -2.12, "PBEsol": -1.96}, "initial-state_part_in_r²SCAN_eV": 1.09, "final-state_part_in_r²SCAN_eV": -3.31}], "in_r²SCAN": {"bader_charge_without_and_with_the_hole_e": [0.48, -0.22], "species'_gain_of_bader_electrons_with_the_hole": 1.1, "correction_for_the_hole's_images_already_included_eV": 0.0}}, {"line": "C 1s", "atom": "C4", "which_is": "C in CoCp(CO)2, bonded to H, 2 C and Co", "atoms_like_it_with_itself": 5, "bond_lengths_ang": {"H": [1.08], "C": [1.42, 1.43], "Co": [2.08]}, "height_over_the_clean_face's_outermost_heavy_atom_ang": 3.1, "binding_energy_eV": {"r²SCAN": 284.51, "RPBE": 284.5, "PBEsol": 284.57}, "shifts": [{"from": "free CoCp(CO)2's C bonded to H, 2 C and Co", "eV": {"r²SCAN": -1.18, "RPBE": -1.28, "PBEsol": -1.14}, "initial-state_part_in_r²SCAN_eV": 1.02, "final-state_part_in_r²SCAN_eV": -2.2}], "in_r²SCAN": {"bader_charge_without_and_with_the_hole_e": [-0.11, -1.24], "species'_gain_of_bader_electrons_with_the_hole": 0.81, "range_of_the_like_atoms'_initial-state_shifts_from_this_one_eV": [-0.02, 0.06], "correction_for_the_hole's_images_already_included_eV": -0.05}}, {"line": "Ru 3d5/2", "atom": "Ru5", "which_is": "surface Ru bonded to O and 9 Ru, and to 2 C of the species", "atoms_like_it_with_itself": 1, "bond_lengths_ang": {"O": [2.05], "Ru": "2.69 to 2.81", "species C": [2.11, 2.12]}, "height_over_the_clean_face's_outermost_heavy_atom_ang": -0.9, "binding_energy_eV": {"r²SCAN": 280.19, "RPBE": 280.19, "PBEsol": 280.19}, "shifts": [{"from": "the substrate's own line", "eV": {"r²SCAN": 0.2, "RPBE": 0.2, "PBEsol": 0.2}, "initial-state_part_in_r²SCAN_eV": 0.24, "final-state_part_in_r²SCAN_eV": -0.04}], "in_r²SCAN": {"bader_charge_without_and_with_the_hole_e": [0.4, 0.06], "correction_for_the_hole's_images_already_included_eV": 0.0}}, {"line": "Ru 3d5/2", "atom": "Ru6", "which_is": "surface Ru bonded to O and 9 Ru, and to C and Co of the species", "atoms_like_it_with_itself": 2, "bond_lengths_ang": {"O": [2.04], "Ru": "2.63 to 2.83", "species C": [2.13], "species Co": [2.61]}, "height_over_the_clean_face's_outermost_heavy_atom_ang": -1.1, "binding_energy_eV": {"r²SCAN": 280.16, "RPBE": 280.15, "PBEsol": 280.16}, "shifts": [{"from": "the substrate's own line", "eV": {"r²SCAN": 0.17, "RPBE": 0.16, "PBEsol": 0.16}, "initial-state_part_in_r²SCAN_eV": 0.19, "final-state_part_in_r²SCAN_eV": -0.02}], "in_r²SCAN": {"bader_charge_without_and_with_the_hole_e": [0.27, -0.05], "correction_for_the_hole's_images_already_included_eV": 0.0}}, {"line": "Ru 3d5/2", "atom": "Ru7", "which_is": "surface Ru bonded to 9 Ru, and to O and C of the species", "atoms_like_it_with_itself": 2, "bond_lengths_ang": {"Ru": "2.55 to 2.76", "species O": [2.17], "species C": [2.18]}, "height_over_the_clean_face's_outermost_heavy_atom_ang": -1.2, "binding_energy_eV": {"r²SCAN": 279.79, "RPBE": 279.81, "PBEsol": 279.82}, "shifts": [{"from": "the substrate's own line", "eV": {"r²SCAN": -0.21, "RPBE": -0.19, "PBEsol": -0.18}, "initial-state_part_in_r²SCAN_eV": -0.18, "final-state_part_in_r²SCAN_eV": -0.03}], "in_r²SCAN": {"bader_charge_without_and_with_the_hole_e": [0.19, -0.12], "correction_for_the_hole's_images_already_included_eV": 0.0}}], "agreement_of_the_functionals": {"shifts_whose_sign_they_agree_on": 7, "shifts_whose_sign_they_disagree_on": 0, "their_mean_span": "0.12 eV, or 10% of the shifts' mean size"}, "clean_face's_top_atoms'_binding_energies_in_r²SCAN_eV": ["O bonded to 3 Ru, 0.0 Å deep: 530.12", "Ru bonded to O and 9 Ru, 1.1 Å deep: 280.10", "Ru bonded to 9 Ru, 1.2 Å deep: 279.49", "Ru bonded to 12 Ru, 3.2 Å deep: 280.20"], "structure": {"about": "In Å, with z along the outward normal. The atoms with lines are numbered, and the rest of the species and the slab's nearest atoms follow.", "cell_ang": [[10.788, 0.0, 0.0], [-5.394, 9.343, 0.0], [0.0, 0.0, 21.0]], "atoms": ["Co1 0.00 0.00 0.00", "O2 -2.50 -1.37 -0.18", "C3 -0.07 1.74 -0.71", "C4 -0.56 -0.29 1.98", "Ru5 -1.47 0.87 -2.04", "Ru6 1.21 0.84 -2.16", "Ru7 -2.86 -1.48 -2.32", "C 1.38 -1.14 1.07", "C 1.58 0.25 1.34", "C 0.38 0.76 1.90", "C 0.06 -1.47 1.46", "H 2.10 -1.81 0.63", "H 2.46 0.82 1.10", "H 0.20 1.79 2.16", "H -1.59 -0.21 2.31", "H -0.42 -2.43 1.32", "O -0.03 2.87 -0.18", "C -1.55 -0.78 -0.72", "O 2.70 1.73 -1.08", "O -3.02 1.76 -1.03", "Ru -0.11 -1.44 -2.16", "Ru -0.13 3.24 -2.32", "O -0.13 -3.17 -1.08", "Ru -2.83 -3.05 -4.34", "Ru -4.20 -0.67 -4.34", "Ru -1.44 -0.67 -4.34", "Ru 1.18 -0.66 -4.33", "Ru 2.55 -1.46 -2.33", "Ru -0.13 1.60 -4.33", "Ru -4.09 -3.85 -2.25", "Ru -5.54 -1.38 -2.25", "Ru -1.55 -3.87 -2.26", "Ru 2.58 1.65 -4.38", "Ru -4.28 0.85 -2.25", "Ru -2.81 1.64 -4.36", "Ru 4.00 0.82 -2.25", "Ru -2.86 3.30 -2.25", "Ru 2.59 3.31 -2.27", "O -5.51 -3.03 -1.11"]}, "run_times": ["the ground state of a slab in VASP, in PBEsol and then RPBE and then r²SCAN (83 atoms): 2,478 s on 16 vCPUs (AMD EPYC).", "a core hole of a slab in VASP, in PBEsol and then RPBE and then r²SCAN, 7 runs (83 atoms): 1,396 to 2,616 s each on 16 vCPUs (AMD EPYC, Intel Xeon)."]}